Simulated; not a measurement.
{"formula": "CeCrGe3", "space_group": "P6_3/mmc", "property": "orbital make-up of the electronic states", "method": {"name": "r²SCAN, with Löwdin's projections of the states", "program": "our DFT code", "known_error": "In our tests on 61 crystals, our DFT code and VASP agreed within 0.05 eV on a centre and 1 point on a share nine times in ten, but another choice of orbitals often changes a share by 10 to 60% of itself, and typically moves a centre by 0.1 eV, or by 0.3 for an early metal's d and 0.7 for a metal's p."}, "notes": ["Our DFT code projects the states on free atoms' orbitals, made orthogonal by Löwdin's method, and our own script averages over energy, so counts and shares are approximate.", "A shell's centre is the mean energy of the middle 80% of its filled states, over all its element's atoms, and its marks are the means around their 10% and 90% points. Its count includes its share of the bonds, so a formally empty shell has one too.", "Energies are from the Fermi level, and states are counted down to −12 eV, or −17 for Ce 5d, Cr 3d, Ge 4s and Ge 4p. A shell may have gaps between its marks, so its centre is a mean and needn't be a level. Weight in a distant band can pull a mark far out, and the centre too.", "Densities of states are of both spins, and are converged to about 5%, except beside narrow peaks and in dips. Those at the Fermi level are averaged over about 0.1 eV, so beside a steep edge they take in its tail.", "The rest of the states lies in shells that aren't named, such as most elements' outer s, or in no orbital, as between the atoms. Most metals' empty p shells aren't projected on, so their neighbours' counts and shares take in part of that weight.", "The d shell of Ce is wide enough to take in part of the neighbours' states, so its weight in the filled states and at the Fermi level can be too high.", "These states are calculated without spin–orbit coupling, which would split Ce 4f.", "The remaining notes are on the crystal's structure and ground state.", "r²SCAN leaves the 4f electron of trivalent Ce at the Fermi level, which can make an insulator a metal. A partly filled 4f shell has several states in r²SCAN, and a calculation can end in one that is up to 0.1 eV per atom above the lowest.", "r²SCAN can give a metal moments that are too large, or that the real one lacks, and can choose the wrong order."], "caution": "The crystal's structure or ground state is in some doubt; see the notes after the results.", "values": {"filled_shells": {"Ce 5d": {"electrons_per_atom": 2.2, "centre_eV": -3.7, "lower_mark_eV": -9.2, "upper_mark_eV": -1.0}, "Ce 4f": {"electrons_per_atom": 1.2, "centre_eV": -0.59, "lower_mark_eV": -2.1, "upper_mark_eV": -0.2}, "Cr 3d": {"electrons_per_atom": 5.1, "centre_eV": -2.35, "lower_mark_eV": -4.7, "upper_mark_eV": -0.9}, "Ge 4s": {"electrons_per_atom": 1.3, "centre_eV": -9.09, "lower_mark_eV": -11.6, "upper_mark_eV": -5.6}, "Ge 4p": {"electrons_per_atom": 2.7, "centre_eV": -3.43, "lower_mark_eV": -7.6, "upper_mark_eV": -1.3}}, "states_at_the_fermi_level_per_eV_per_atom": 0.34, "mean_states_per_eV_per_atom_in_ranges_from_the_fermi_level": {"−1.5 to 0 eV": 0.53, "−0.3 to 0 eV": 0.37, "0 to 0.3 eV": 0.94, "0 to 1.5 eV": 1.69}, "shares_at_the_fermi_level_percent": {"Ce 4f": 34, "Cr 3d": 24, "Ge 4p": 23, "Ce 5d": 11, "Ge 4s": 4, "the rest": 3}, "states_at_the_fermi_level_per_eV_per_atom_of_its_element": {"Ce 5d": 0.19, "Ce 4f": 0.58, "Cr 3d": 0.42, "Ge 4s": 0.023, "Ge 4p": 0.13}}, "structure": {"cell": {"a": 6.151, "c": 5.874}, "sites": [["Ce", "2c", "1/3", "2/3", 0.25], ["Cr", "2a", 0, 0, 0], ["Ge", "6h", 0.8047, 0.6094, 0.25]], "relaxed_in": "r²SCAN", "starting_structure": "a measured one from the Crystallography Open Database"}, "ground_state": {"method": "r²SCAN", "program": "our DFT code", "energy_above_hull_meV_per_atom": 0, "magnetic_order": "antiferromagnetic"}, "notes_on_the_results": {"notes": ["Within 1.5 eV of the Fermi level the density of states, per eV and atom and averaged over about 0.1 eV, is highest (2.22) at +1.35 eV. Within 1.5 eV of the Fermi level it is lowest (0.14) at −0.85 eV.", "The remaining notes are on the crystal's structure and ground state.", "In its magnetic order, a distortion shifts atoms by up to 0.03 Å, which is averaged out in the structure that is given."]}, "run_times": {"this_property": ["Our DFT code, r²SCAN single point with density of states (20 atoms, 147 k-points, 1,014-point k-mesh for the density of states, spin-polarised): 1.8 min on 16 vCPUs (AMD EPYC)."]}}